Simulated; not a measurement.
{"formula": "MgTaFe4", "space_group": "F-43m", "property": "orbital make-up of the electronic states", "method": {"name": "r²SCAN, with Löwdin's projections of the states", "program": "our DFT code", "known_error": "In our tests on 61 crystals, our DFT code and VASP agreed within 0.05 eV on a centre and 1 point on a share nine times in ten, but another choice of orbitals often changes a share by 10 to 60% of itself, and typically moves a centre by 0.1 eV, or by 0.3 for an early metal's d and 0.7 for a metal's p."}, "notes": ["Our DFT code projects the states on free atoms' orbitals, made orthogonal by Löwdin's method, and our own script averages over energy, so counts and shares are approximate.", "A shell's centre is the mean energy of the middle 80% of its filled states, over all its element's atoms, and its marks are the means around their 10% and 90% points. Its count includes its share of the bonds, so a formally empty shell has one too.", "Energies are from the Fermi level, and states are counted down to −12 eV, or −17 for Ta 5d. A shell may have gaps between its marks, so its centre is a mean and needn't be a level. Weight in a distant band can pull a mark far out, and the centre too.", "Densities of states are of both spins, and are converged to about 5%, except beside narrow peaks and in dips. Those at the Fermi level are averaged over about 0.1 eV, so beside a steep edge they take in its tail.", "The rest of the states lies in shells that aren't named, such as most elements' outer s, or in no orbital, as between the atoms. Most metals' empty p shells aren't projected on, so their neighbours' counts and shares take in part of that weight.", "These states are calculated without spin–orbit coupling, which would split Ta 5d.", "The remaining notes are on the crystal's structure and ground state.", "r²SCAN puts the magnetic metals Cr, Fe and Co too low in energy beside many of their compounds, so one that has been made can seem unstable, most of all where that element is among its competing phases.", "The magnetic orders were compared without spin–orbit coupling, which is strong on Ta, and can change which is lowest.", "r²SCAN can give a metal moments that are too large, or that the real one lacks, and can choose the wrong order."], "values": {"filled_shells": {"Ta 5d": {"electrons_per_atom": 4.3, "centre_eV": -2.42, "lower_mark_eV": -4.5, "upper_mark_eV": -0.7}, "Fe 3d": {"electrons_per_atom": 6.8, "centre_eV": -2.34, "lower_mark_eV": -4.2, "upper_mark_eV": -0.7}}, "states_at_the_fermi_level_per_eV_per_atom": 0.39, "mean_states_per_eV_per_atom_in_ranges_from_the_fermi_level": {"−1.5 to 0 eV": 1.19, "−0.3 to 0 eV": 0.6, "0 to 0.3 eV": 0.41, "0 to 1.5 eV": 0.63}, "shares_at_the_fermi_level_percent": {"Fe 3d": 56, "Ta 5d": 16, "the rest": 28}, "states_at_the_fermi_level_per_eV_per_atom_of_its_element": {"Ta 5d": 0.38, "Fe 3d": 0.33}}, "structure": {"cell": {"a": 6.836}, "sites": [["Mg", "4a", 0, 0, 0], ["Ta", "4c", 0.25, 0.25, 0.25], ["Fe", "16e", 0.6257, 0.6257, 0.6257]], "relaxed_in": "r²SCAN", "starting_structure": "a calculated one from the Alexandria database"}, "ground_state": {"method": "r²SCAN", "program": "our DFT code", "energy_above_hull_meV_per_atom": 68, "magnetic_order": "ferrimagnetic"}, "notes_on_the_results": {"notes": ["Within 1.5 eV of the Fermi level the density of states, per eV and atom and averaged over about 0.1 eV, is highest (2.07) at −1.30 eV. It stays above half of that from −1.53 to −0.78 eV, which reaches beyond those 1.5 eV. Within 1.5 eV of the Fermi level it is lowest (0.38) at +0.05 eV."]}, "run_times": {"this_property": ["Our DFT code, r²SCAN single point with density of states (6 atoms, 9×9×9 k-mesh, 17×17×17 k-mesh for the density of states, spin-polarised): 87 s on 4 vCPUs (Intel Xeon)."]}}